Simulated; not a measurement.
{"formula": "CsScP2Se7", "space_group": "C2", "property": "relaxed structure and formation energy", "method": {"name": "r²SCAN+rVV10", "program": "dft"}, "notes": ["The hull is built from a list of measured and predicted phases of these elements, in the same method. Most of those were relaxed by a learned potential and then loosely by DFT, which in a few left the potential's cell as it was.", "In our tests the cohesive energies of 22 transition metals missed by 0.4 eV per atom on average, and a compound carries its elements' errors in proportion.", "A label such as Se1 counts that element's sites, in the structure's order.", "Our list of phases has no other structure of this formula, so none was compared.", "The gap in r²SCAN+rVV10 is typically 20 to 30% too narrow, by our tests."], "values": {"formation_energy_eV_per_atom": -0.803, "energy_above_hull_meV_per_atom": 0, "cohesive_energy_eV_per_atom": 3.62, "band_gap_eV": 1.57, "gap_is_direct": true, "least_direct_gap_eV": 1.57, "density_g_per_cm3": 4.09, "volume_Å3_per_atom": 29.26, "magnetic_order": "none", "dimensions_of_bonding": 3, "is_polar": true, "nearest_neighbours_Å": {"P–Se": 2.18, "Sc–Se": 2.69, "Cs–Se": 3.62}, "neighbours": {"Cs": "12 Se at 3.62 to 4.33 Å [2 more Se at 4.80 Å]", "Sc": "6 Se (2 at 2.69 and 4 at 2.72 Å) [ScSe₆ octahedron, angles 80 to 108°]", "P": "4 Se (2 at 2.18, 1 at 2.19 and 1 at 2.31 Å)", "Se1": "2 P at 2.31 Å (103° apart) and 2 Cs at 3.62 Å", "Se2": "1 P at 2.18 Å, 1 Sc at 2.72 Å (P–Se–Sc 112°) and 1 Cs at 3.70 Å", "Se3 and Se4": "1 P at 2.18 to 2.19 Å, 1 Sc at 2.69 to 2.72 Å (P–Se–Sc 84 to 85°) and 2 Cs at 3.88 to 4.33 Å"}, "shortest_distances_of_other_pairs_Å": {"Cs–P": 4.4}, "lowest_mixture_of_other_formulas": [{"formula": "Cs2ScP2Se7", "space_group": "C2/c", "share_of_atoms": 0.436, "formation_energy_eV_per_atom": -0.99, "structure_is_by_analogy": true}, {"formula": "ScPSe4", "space_group": "P-1", "share_of_atoms": 0.327, "formation_energy_eV_per_atom": -0.862, "structure_is_by_analogy": true}, {"formula": "CsPSe6", "space_group": "P2/c", "share_of_atoms": 0.145, "formation_energy_eV_per_atom": -0.436, "structure_is_from": "the Materials Project"}, {"formula": "P2Se3", "space_group": "P2_1/c", "share_of_atoms": 0.091, "formation_energy_eV_per_atom": -0.069, "structure_is_by_analogy": true}], "energy_above_that_mixture_meV_per_atom": -19}, "structure": {"cell": {"a": 9.202, "b": 10.264, "c": 6.902, "beta": 99.05}, "sites": [["Cs", "2a", 0, 0, 0], ["Sc", "2b", 0, 0.6018, 0.5], ["P", "4c", 0.1956, 0.2467, 0.5875], ["Se", "2b", 0, 0.1067, 0.5], ["Se", "4c", 0.1271, 0.413, 0.7475], ["Se", "4c", 0.1576, 0.6269, 0.2046], ["Se", "4c", 0.2021, 0.7767, 0.6728]], "relaxed_in": "r²SCAN+rVV10", "before_relaxation": {"source": "a calculated one from the Open Quantum Materials Database", "space_group": "C2", "cell": {"a": 9.345, "b": 10.578, "c": 7.213, "beta": 98.59}, "sites": [["Cs", "2a", 0, 0, 0], ["Sc", "2b", 0, 0.5872, 0.5], ["P", "4c", 0.1983, 0.2359, 0.581], ["Se", "2b", 0, 0.1035, 0.5], ["Se", "4c", 0.1389, 0.4042, 0.7322], ["Se", "4c", 0.1621, 0.6123, 0.2208], ["Se", "4c", 0.1953, 0.7594, 0.6697]]}}, "notes_on_the_results": {"notes": ["DFT reaches this structure both by itself and after a learned potential has taken the relaxation's first steps. No distortion of lower symmetry was looked for, except any that an order of spins or orbitals brings, so the crystal may be unstable against one.", "Through its 6 Se, Sc shares edges with 2 P, and corners with 2 P. Through its 4 Se, P shares an edge with 1 Sc, and corners with 1 Sc and 1 P (P–Se–P 103°). That count leaves out Cs.", "The formation energy is relative to bcc Cs, hcp Sc (ferromagnetic in r²SCAN+rVV10, unlike the real metal; the moments lower that metal by about 40 meV per Sc atom), black P (measured enthalpies usually start from red P or else from white P, which lies higher) and trigonal Se.", "No moments survive from a start with parallel spins.", "The band gap is direct, at Γ."], "on_the_method": {"known_error": "On compounds with a large volume per atom in our tests, it missed measured formation enthalpies by 0.06 eV per atom and volumes by 1.7% on average. Its competing phases and elements may have used any of our builds. Put on one zero, their energies agreed within 0.13 meV per atom in nine of ten, but about one magnetic run in fifty ended in another state."}}, "run_times": {"relaxation_and_ground_state": ["The learned potential PET-MAD, first guess at the structure, which DFT may not use (11 atoms): 13 s on 4 vCPUs (AMD EPYC).", "r²SCAN+rVV10 single point, 2 runs (11 atoms, 32 k-points, spin-polarised): 16 s each on 4 vCPUs (AMD EPYC).", "r²SCAN+rVV10 single point (11 atoms, 128 k-points): 12 s on 16 vCPUs (Intel Xeon).", "r²SCAN+rVV10 relaxation, 3 runs (11 atoms): from 6 s (36 k-points, 2 steps) to 15 s (32 k-points, 11 steps) on 16 vCPUs (Intel Xeon), summing to 34 s.", "r²SCAN+rVV10 single point with band energies (11 atoms, 36 k-points, bands at 72 k-points): 15 s on 16 vCPUs (AMD EPYC).", "r²SCAN+rVV10 single point with band energies (11 atoms, 36 k-points, bands at 5 k-points): 10 s on 4 vCPUs (AMD EPYC).", "Together these used 20 vCPU-minutes."]}}